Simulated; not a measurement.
{"formula": "Sr2YCu2AlO7", "space_group": "Ima2", "property": "Bader charges", "method": {"name": "r²SCAN+U (U = 3 eV on Cu), with Bader's analysis of the density", "program": "our DFT code", "known_error": "In our tests on over 100 crystals, our DFT code's and VASP's mean charges of an element differed by 0.01 e in the median, and by about 0.3 e at most, in perchlorates, where our DFT code's match a calculation with all the electrons."}, "notes": ["Sites are numbered by element in the order of the structure's list, and are given only where an element's atoms differ by 0.05 e or more.", "A Bader charge is not an oxidation state: in a salt it's usually smaller, and in an alloy it also counts how the atoms share the space.", "Our own script averages the atoms' charges, and gives any maximum of the density on a bond between two like atoms of a non-metal or metalloid to those atoms.", "The remaining notes are on the crystal's structure and ground state.", "In our tests on ten oxides and oxychlorides of divalent Cu, the gap in r²SCAN with a U missed measured ones by 0.4 eV on average, and was from 1.0 too narrow to 0.4 too wide.", "r²SCAN+U can choose the wrong magnetic order, or give one to a crystal that really has none."], "structure": {"cell": {"a": 22.457, "b": 5.501, "c": 5.376}, "sites": [["Sr", "8c", 0.1527, 0.0174, 0], ["Y", "4a", 0, 0, 0.0026], ["Cu", "8c", 0.0745, -0.0005, 0.5037], ["Al", "4b", 0.25, 0.5743, 0.9675], ["O", "4b", 0.25, 0.6495, 0.6431], ["O", "8c", 0.0625, 0.2432, 0.2474], ["O", "8c", 0.066, 0.7436, 0.2603], ["O", "8c", 0.1799, 0.0524, 0.5245]], "relaxed_in": "r²SCAN+U (U = 3 eV on Cu)", "starting_structure": "a calculated one from the Materials Project"}, "values": {"mean_charges_e": {"Sr": 1.61, "Y": 2.24, "Cu": 1.1, "Al": 2.54, "O": -1.46}, "charges_of_unlike_sites_e": {"O1": -1.69, "O2": -1.33, "O3": -1.32, "O4": -1.61}, "mean_basin_volumes_Å3": {"Sr": 16.4, "Y": 11.9, "Cu": 9.7, "Al": 3.7, "O": 14.0}}, "ground_state": {"method": "r²SCAN+U", "program": "our DFT code", "energy_above_hull_meV_per_atom": 6, "magnetic_order": "antiferromagnetic"}, "run_times": {"this_property": ["Our DFT code, r²SCAN+U single point with Bader charges (26 atoms, 147 k-points, spin-polarised): 1.7 min on 16 vCPUs (AMD EPYC)."]}}